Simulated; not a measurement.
{"formula": "YbNiSn", "space_group": "Pnma", "property": "orbital make-up of the electronic states", "method": {"name": "r²SCAN, with Löwdin's projections of the states", "program": "our DFT code", "known_error": "In our tests on 61 crystals, our DFT code and VASP agreed within 0.05 eV on a centre and 1 point on a share nine times in ten, but another choice of orbitals often changes a share by 10 to 60% of itself, and typically moves a centre by 0.1 eV, or by 0.3 for an early metal's d and 0.7 for a metal's p."}, "notes": ["Our DFT code projects the states on free atoms' orbitals, made orthogonal by Löwdin's method, and our own script averages over energy, so counts and shares are approximate.", "A shell's centre is the mean energy of the middle 80% of its filled states, over all its element's atoms, and its marks are the means around their 10% and 90% points. Its count includes its share of the bonds, so a formally empty shell has one too.", "Energies are from the Fermi level, and states are counted down to −12 eV, or −17 for Yb 5d, Sn 5s and Sn 5p. A shell may have gaps between its marks, so its centre is a mean and needn't be a level. Weight in a distant band can pull a mark far out, and the centre too.", "Densities of states are of both spins, and are converged to about 5%, except beside narrow peaks and in dips. Those at the Fermi level are averaged over about 0.1 eV, so beside a steep edge they take in its tail.", "The rest of the states lies in shells that aren't named, such as most elements' outer s, or in no orbital, as between the atoms. Most metals' empty p shells aren't projected on, so their neighbours' counts and shares take in part of that weight.", "The d shell of Yb is wide enough to take in part of the neighbours' states, so its weight in the filled states and at the Fermi level can be too high.", "These states are calculated without spin–orbit coupling, which would split Sn 5p and Yb 4f.", "The remaining notes are on the crystal's structure and ground state.", "r²SCAN binds trivalent Yb too weakly, by about 0.6 eV for each Yb atom beyond its usual error, and divalent YbCl₂ by 0.4, in our tests against measurement. It also puts Yb's filled 4f levels too high, which narrows the gap of a compound of divalent Yb or closes it."], "caution": "The crystal's structure or ground state is in some doubt; see the notes after the results.", "structure": {"cell": {"a": 7.136, "b": 4.458, "c": 7.556}, "sites": [["Yb", "4c", -0.0164, 0.25, 0.1936], ["Ni", "4c", 0.1984, 0.25, 0.591], ["Sn", "4c", 0.3187, 0.25, 0.9158]], "relaxed_in": "r²SCAN", "starting_structure": "a measured one from the Crystallography Open Database"}, "values": {"filled_shells": {"Yb 5d": {"electrons_per_atom": 2.0, "centre_eV": -3.2, "lower_mark_eV": -8.0, "upper_mark_eV": -0.5}, "Yb 4f": {"electrons_per_atom": 13.7, "centre_eV": -0.32, "lower_mark_eV": -0.4, "upper_mark_eV": -0.2}, "Ni 3d": {"electrons_per_atom": 8.9, "centre_eV": -1.65, "lower_mark_eV": -2.6, "upper_mark_eV": -0.8}, "Sn 5s": {"electrons_per_atom": 1.2, "centre_eV": -7.79, "lower_mark_eV": -9.2, "upper_mark_eV": -4.3}, "Sn 5p": {"electrons_per_atom": 2.9, "centre_eV": -2.7, "lower_mark_eV": -4.7, "upper_mark_eV": -0.6}}, "states_at_the_fermi_level_per_eV_per_atom": 1.0, "mean_states_per_eV_per_atom_in_ranges_from_the_fermi_level": {"−1.5 to 0 eV": 4.13, "−0.3 to 0 eV": 6.51, "0 to 0.3 eV": 0.73, "0 to 1.5 eV": 0.43}, "shares_at_the_fermi_level_percent": {"Yb 4f": 45, "Sn 5p": 18, "Ni 3d": 17, "Yb 5d": 15, "Sn 5s": 1, "the rest": 4}, "states_at_the_fermi_level_per_eV_per_atom_of_its_element": {"Yb 5d": 0.44, "Yb 4f": 1.35, "Ni 3d": 0.52, "Sn 5s": 0.031, "Sn 5p": 0.53}}, "ground_state": {"method": "r²SCAN", "program": "our DFT code", "energy_above_hull_meV_per_atom": 0, "magnetic_order": "none"}, "notes_on_the_results": {"notes": ["Within 1.5 eV of the Fermi level the density of states, per eV and atom and averaged over about 0.1 eV, is highest (18.76) at −0.30 eV. It stays above half of that from −0.42 to −0.23 eV. Within 1.5 eV of the Fermi level it is lowest (0.24) at +1.35 eV.", "The remaining notes are on the crystal's structure and ground state.", "Learned potentials relaxed some other structures of this formula and put them higher, and DFT didn't calculate them, so one may still be lower.", "Spin–orbit coupling takes the ground state's density of states at the Fermi level from 1.00 to 2.05 per eV per atom. So large a change may come from a sharp peak, and is then unreliable."]}, "run_times": {"this_property": ["Our DFT code, r²SCAN single point with density of states (12 atoms, 200 k-points, 1,215-point k-mesh for the density of states): 48 s on 16 vCPUs (AMD EPYC)."]}}